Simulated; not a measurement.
{"formula": "La2RhPd4Sb3", "space_group": "P-4m2", "property": "electric field gradients and quadrupole couplings", "method": {"name": "r²SCAN", "program": "our DFT code", "known_error": "In our tests on 74 crystals, 83 quadrupole couplings of various elements lay typically 10% from the measured ones, and within 25% four times in five, though small ones can be far off."}, "notes": ["The gradients are for atoms at rest. Vzz is the tensor's principal value of largest size. A coupling is the size of eQVzz/h, for the isotope's tabulated quadrupole moment Q (Stone, IAEA, INDC(NDS)-0833, 2021). A site's number counts its element's sites in the structure's order.", "Spin–orbit coupling is left out, which can move the gradients at and beside Sb. In our tests it moved some heavy elements' by next to nothing, and Bi's in Bi₂Se₃ by over half."], "caution": "Some of these results are doubtful; see the notes after them.", "structure": {"cell": {"a": 4.39, "c": 11.255}, "sites": [["La", "2g", 0, 0.5, 0.2353], ["Rh", "1a", 0, 0, 0], ["Pd", "1c", 0.5, 0.5, 0.5], ["Pd", "1d", 0, 0, 0.5], ["Pd", "2g", 0, 0.5, 0.8597], ["Sb", "1b", 0.5, 0.5, 0], ["Sb", "2g", 0, 0.5, 0.6314]], "relaxed_in": "r²SCAN", "starting_structure": "a calculated one from the Alexandria database"}, "values": {"sites": {"La": {"Vzz_1e21_V_per_m2": 2.68, "asymmetry": 0.37, "isotope": "139La", "quadrupole_coupling_size_MHz": 13.4, "highest_NQR_line_MHz": 2.82}, "Rh": {"Vzz_1e21_V_per_m2": 2.01, "asymmetry": 0.0}, "Pd1": {"Vzz_1e21_V_per_m2": 0.35, "asymmetry": 0.0, "isotope": "105Pd", "quadrupole_coupling_size_MHz": 5.56, "highest_NQR_line_MHz": 1.67}, "Pd2": {"Vzz_1e21_V_per_m2": 1.63, "asymmetry": 0.0, "isotope": "105Pd", "quadrupole_coupling_size_MHz": 25.9, "highest_NQR_line_MHz": 7.78}, "Pd3": {"Vzz_1e21_V_per_m2": -3.04, "asymmetry": 0.14, "isotope": "105Pd", "quadrupole_coupling_size_MHz": 48.6, "highest_NQR_line_MHz": 14.5}, "Sb1": {"Vzz_1e21_V_per_m2": -7.05, "asymmetry": 0.0, "Vzz_axis": "along c", "isotope": "121Sb", "quadrupole_coupling_size_MHz": 92.5, "highest_NQR_line_MHz": 27.8}, "Sb2": {"Vzz_1e21_V_per_m2": -1.31, "asymmetry": 0.02, "Vzz_axis": "at right angles to c", "isotope": "121Sb", "quadrupole_coupling_size_MHz": 17.2, "highest_NQR_line_MHz": 5.16}}}, "ground_state": {"method": "r²SCAN", "program": "our DFT code", "energy_above_hull_meV_per_atom": 109, "magnetic_order": "none"}, "notes_on_the_results": {"notes": ["By Löwdin's projections, Sb1's p orbital along the axis of Vzz holds 1.19 electrons, and the two across it 1.17 each on average; Sb2's p orbital along the axis of Vzz holds 1.21 electrons, and the two across it 1.18 each on average. These counts move charge from anions to cations, so they compare only between sites with like neighbours, and to about 0.03 electron. In our tests an imbalance of under 0.2 electron followed the gradient poorly.", "The gradient at Pd1, Pd2 and Pd3 is what is left of large parts that cancel. In our repeats of gradients over 0.3 × 10²¹ V/m² that passed our other checks, our DFT code's and VASP's sizes differed by over a quarter at 3 of 36 sites of Pd and 12 of 55 of Pt.", "At La, Rh, Pd1, Pd2 and Pd3, a coarser mesh of k-points may change the gradient by up to a quarter, or by 0.04 × 10²¹ V/m² where it is small."]}, "run_times": {"this_property": ["Our DFT code, r²SCAN single point with electric field gradients (10 atoms, 1,690 k-points): 25 s on 16 vCPUs (AMD EPYC).", "Our DFT code, r²SCAN single point with electric field gradients (10 atoms, 800 k-points): 1.7 min on 4 vCPUs (Intel Xeon).", "Our DFT code, r²SCAN single point (10 atoms, 512 k-points): 88 s on 4 vCPUs (Intel Xeon).", "Together these used 19 vCPU-minutes."]}}